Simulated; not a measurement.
{"material": "ZrO2 with Y on 6.25% of the cation sites and compensating vacancies on 1.56% of the O sites, as a (001) film at +1% biaxial strain", "series": ["Fluorite oxides with 2 Y on cation sites and 1 anion vacancy, in a cell of 32 formula units, as a (001) film at +1% strain: the host changes", "ZrO2 with 2 X on cation sites and 1 anion vacancy, in a cell of 32 formula units, as a (001) film at +1% strain: the element X changes", "ZrO2 with 2 Y on cation sites and 1 anion vacancy, in a cell of 32 formula units, as a (001) film: the strain changes"], "method": "Plane-wave PAW DFT in our DFT code, with static nuclei, in a neutral periodic cell of 32 formula units, Zr30Y2O63. Structures were searched with the learned potential PET-MAD, which also proposed the steps, and relaxed on r²SCAN+rVV10's forces at the k-point (¼, ¼, ¼). Values in r²SCAN, PBEsol and LDA are each relaxed again in that functional, on its own lattice, and HSE06's are single points on the r²SCAN+rVV10 structures. Energies, gaps and charges are taken on four k-points that include Γ, after a search for lower electronic states, which also tries spin in the main method, and in the others if the gap is narrow. A gap is between the last filled and the first empty level there, a defect's included. The smooth cutoff is centred at 570 eV, or 510 eV in HSE06. The film is a bulk cell with no surfaces, whose plane is held at this strain from the same composition's stress-free polar phase (positive is tensile). It can stretch and shear out of that plane. The polar phase's long axis is a, its polar and spacer layers alternate along b, and its polar axis is c. Space groups are those of the pure oxides. The starting state was tested for a plateau by relaxing its atoms further, towards 0.001 eV/Å, and then its cell if they moved, and any fall of over 0.5 meV per formula unit was kept. The reversed states and any minimum on a route weren't tested so. The cations are in one fixed quasi-random arrangement. Coordinations are Hoppe's effective ones, with their weighted bond lengths. The dopants' and vacancies' sites aren't searched again in the reversed state, so it can differ in energy. Uniform reversal is a climbing elastic band on which the rows of anions along c are held in step, as is the ions' net shift along a and b. The atoms are otherwise free. A barrier is its top over the starting state. That top wasn't tested for a second unstable direction, so a lower way may lie beside it. The polarisation is half the charge that a reversal moves along c, by Berry phases. Those phases, and the images' and the reversed state's energies, are at (¼, ¼, ¼). The steepest slope is the field along c at which the band's own path would run downhill throughout. Nothing is relaxed in a field, so it only estimates the intrinsic coercive field. Real films switch by nuclei and moving walls, at lower fields. The free path holds no atoms, and its barrier depends on the cell's size. It was searched with PET-MAD, on which its way between the saddles rests. The other methods have only the saddle that is highest in the main one.", "known_errors": ["The checks against measurements give mean differences, for r²SCAN+rVV10 unless another method is named. Our marks were set beforehand. A value's is in brackets, and changes between compositions or stresses have to be within 50% of their size, with 80% going the right way.", "The polarisation by the tetragonal route, against spontaneous ones inferred from Y-doped HfO2 films: 12% off on 3 values (mark 20%). This met our marks.", "That polarisation, against √3 times the remanent one of (111) HfO2 films with Ce, Y or Zr: 2.1 times as large on 5 values (mark 20%); the changes are 46% off; 2 of 2 go the right way. This missed our marks. A remanent value counts only the part of a film that is polar and switches.", "The steepest slope of a uniform reversal's energy against its polarisation, on the route where it's least, against the coercive fields along c of (111) HfO2 films with Ce, Y or Zr: 7.7 times as large on 5 values (mark 50%). This missed our marks. Films switch by nuclei and moving walls.", "Barriers have no measured values. Other dopants weren't checked, nor the effects of vacancies or strain.", "VASP's r²SCAN+rVV10 differs by 4% on 22 barriers (of 74 meV per formula unit on average).", "In undoped crystals, on 24 barriers (of 106 meV per formula unit on average), the differences from the RPA are 5% for r²SCAN+rVV10, 7% for r²SCAN, 5% for PBEsol, 9% for LDA and 12% for HSE06.", "The free path is searched twice, the second time harder, and the lower sound one is kept. ", "Our DFT code warns that the Berry phases' mesh is coarse, but 2×2×4 k-points changed 15 polarisations by 0.3% at most.", "Another quasi-random arrangement of the dopants changed 48 uniform barriers by 11% on average, and 37 meV per formula unit at most."], "starting_state": {"r²SCAN+rVV10": {"a_b_c_A": [5.333, 5.127, 5.08], "angles_deg": [89.7, 90.0, 90.0], "volume_per_cation_site_A3": 34.73, "by_element": {"Y": {"coordination": 6.4, "bond_A": 2.269, "bader_charge_e": 2.24}, "Zr": {"coordination": 6.6, "bond_A": 2.15, "bader_charge_e": 2.69}, "O": {"coordination": 3.4, "bond_A": 2.154, "bader_charge_e": -1.35}}, "mean_anion_shifts_from_fluorite_A": {"tetragonal_along_a": 0.356, "polar_along_c": 0.26, "antipolar_along_c": 0.256}, "mean_stress_in_the_plane_GPa": 4.1}, "gap_eV": {"r²SCAN+rVV10": 3.72, "HSE06": 4.82}}, "uniform_reversal": {"by the tetragonal structure": {"motion": "The threefold oxygens go back through their fluorite sites, and the same layers end polar.", "barrier_meV_per_formula_unit": {"r²SCAN+rVV10": 34.1, "r²SCAN": 33.6, "PBEsol": 34.8, "LDA": 32.5, "HSE06": 34.6}, "polarisation_uC_per_cm2": {"r²SCAN+rVV10": 44.8, "r²SCAN": 42.6, "PBEsol": 45.8, "LDA": 48.1}, "steepest_slope_as_a_field_there_and_back_MV_per_cm": {"r²SCAN+rVV10": [7.7, 6.2], "r²SCAN": [7.2, 6.1], "PBEsol": [7.8, 6.6], "LDA": [7.5, 6.3]}, "reversed_state's_energy_meV_per_formula_unit": {"r²SCAN+rVV10": 13.5, "r²SCAN": 13.2, "PBEsol": 12.3, "LDA": 12.2}, "r²SCAN+rVV10": {"tetragonal_minimum": "none, so the band may pass by other structures", "anions'_mean_travel_against_the_cations_A": 0.511, "effective_charge_of_an_anion_over_that_travel_e": -1.93, "images": {"charge_switched_uC_per_cm2": [0.0, 6.3, 12.8, 19.8, 28.2, 35.7, 44.2, 54.1, 65.3, 70.3, 76.7, 83.2, 89.5], "energy_meV_per_formula_unit": [0.0, 4.7, 14.9, 24.8, 28.7, 26.9, 25.1, 29.2, 34.0, 32.5, 26.1, 17.6, 13.5], "largest_force_left_eV_per_A": 0.03}}, "top": {"r²SCAN+rVV10": {"a_b_c_A": [5.333, 5.127, 5.085], "angles_deg": [90.7, 90.1, 90.0], "volume_per_cation_site_A3": 34.76, "by_element": {"Y": {"coordination": 6.6, "bond_A": 2.271, "bader_charge_e": 2.25}, "Zr": {"coordination": 6.1, "bond_A": 2.139, "bader_charge_e": 2.69}, "O": {"coordination": 3.1, "bond_A": 2.146, "bader_charge_e": -1.35}}, "mean_anion_shifts_from_fluorite_A": {"tetragonal_along_a": 0.312, "polar_along_c": -0.108, "antipolar_along_c": -0.092}, "mean_stress_in_the_plane_GPa": 4.0}, "gap_eV": {"r²SCAN+rVV10": 4.07, "HSE06": 5.17}}}, "with the layers changing roles": {"motion": "The spacer layers turn polar as the polar ones turn into spacers. Halfway is the Pbcn structure, or the tetragonal one where the antipolar shift vanishes.", "barrier_meV_per_formula_unit": {"r²SCAN+rVV10": 28.6, "HSE06": 29.6}, "polarisation_uC_per_cm2": {"r²SCAN+rVV10": 44.4, "r²SCAN": 41.9, "PBEsol": 45.2, "LDA": 47.7}, "steepest_slope_as_a_field_there_and_back_MV_per_cm": {"r²SCAN+rVV10": [13.7, 33.3]}, "reversed_state's_energy_meV_per_formula_unit": {"r²SCAN+rVV10": 13.1, "r²SCAN": 12.3, "PBEsol": 13.4, "LDA": 14.6}, "no_field": "In r²SCAN, PBEsol and LDA the band takes another way, or is too irregular for one.", "antipolar_shift_near_halfway_A": {"r²SCAN+rVV10": 0.04, "r²SCAN": 0.07, "PBEsol": 0.04, "LDA": 0.04}, "r²SCAN+rVV10": {"note": "A structure on the way lies below both polar states, so they're only metastable against it.", "anions'_mean_travel_against_the_cations_A": 0.506, "effective_charge_of_an_anion_over_that_travel_e": -1.93, "images": {"charge_switched_uC_per_cm2": [0.0, 5.9, 11.9, 18.4, 27.6, 32.5, 40.5, 45.6, 46.5, 47.4, 47.2, 46.9, 46.9, 50.4, 54.5, 60.1, 65.3, 69.9, 74.3, 75.8, 77.9, 81.8, 85.9, 88.7], "energy_meV_per_formula_unit": [0.0, 4.1, 13.3, 22.8, 28.6, 28.0, 25.6, 25.7, 26.0, 23.4, 17.0, 8.3, -1.2, -4.3, 7.7, 18.2, 22.7, 21.1, 19.4, 22.4, 24.4, 21.5, 16.3, 13.1], "largest_force_left_eV_per_A": 0.06}}, "top": {"r²SCAN+rVV10": {"a_b_c_A": [5.333, 5.127, 5.085], "angles_deg": [90.2, 90.0, 90.0], "volume_per_cation_site_A3": 34.76, "by_element": {"Y": {"coordination": 6.8, "bond_A": 2.286, "bader_charge_e": 2.25}, "Zr": {"coordination": 6.1, "bond_A": 2.137, "bader_charge_e": 2.69}, "O": {"coordination": 3.1, "bond_A": 2.144, "bader_charge_e": -1.35}}, "mean_anion_shifts_from_fluorite_A": {"tetragonal_along_a": 0.311, "polar_along_c": 0.095, "antipolar_along_c": 0.087}, "mean_stress_in_the_plane_GPa": 4.1}, "gap_eV": {"r²SCAN+rVV10": 4.05, "HSE06": 5.15}}}, "across the cation planes": {"motion": "The threefold oxygens go on through a plane of cations, by the Pbcm structure. That moves charge the opposite way to the other two routes.", "barrier_meV_per_formula_unit": {"r²SCAN+rVV10": 137.5, "r²SCAN": 151.9, "PBEsol": 140.5, "LDA": 134.2, "HSE06": 172.7}, "polarisation_uC_per_cm2": {"r²SCAN+rVV10": 67.6, "r²SCAN": 69.3, "PBEsol": 67.3, "LDA": 66.7}, "steepest_slope_as_a_field_there_and_back_MV_per_cm": {"r²SCAN+rVV10": [15.1, 14.1], "r²SCAN": [15.7, 15.3], "PBEsol": [15.3, 14.7], "LDA": [15.7, 14.8]}, "reversed_state's_energy_meV_per_formula_unit": {"r²SCAN+rVV10": 2.8, "r²SCAN": 2.9, "PBEsol": 2.6, "LDA": 2.4}, "r²SCAN+rVV10": {"anions'_mean_travel_against_the_cations_A": 0.73, "effective_charge_of_an_anion_over_that_travel_e": -2.04, "images": {"charge_switched_uC_per_cm2": [0.0, 8.3, 18.8, 32.3, 48.9, 67.3, 85.6, 102.4, 116.3, 127.0, 135.2], "energy_meV_per_formula_unit": [0.0, 7.8, 35.3, 78.5, 119.4, 137.4, 120.2, 78.7, 36.3, 10.3, 2.8], "largest_force_left_eV_per_A": 0.08}}, "top": {"r²SCAN+rVV10": {"a_b_c_A": [5.333, 5.127, 4.94], "angles_deg": [90.5, 90.0, 90.0], "volume_per_cation_site_A3": 33.77, "by_element": {"Y": {"coordination": 6.2, "bond_A": 2.276, "bader_charge_e": 2.24}, "Zr": {"coordination": 6.2, "bond_A": 2.141, "bader_charge_e": 2.67}, "O": {"coordination": 3.1, "bond_A": 2.135, "bader_charge_e": -1.34}}, "mean_anion_shifts_from_fluorite_A": {"tetragonal_along_a": 0.358, "polar_along_c": 0.607, "antipolar_along_c": 0.607}, "mean_stress_in_the_plane_GPa": 4.7}, "gap_eV": {"r²SCAN+rVV10": 3.51, "HSE06": 4.59}}}}, "easiest_uniform_route": {"r²SCAN+rVV10": "with the layers changing roles", "LDA": "with the layers changing roles", "HSE06": "with the layers changing roles"}, "lowest_free_path_found": {"search": "PET-MAD relaxed 14 paths, towards 3 reversed states. The one that was kept, by its r²SCAN+rVV10 top, began as the route with the layers changing roles, taken as a moving front. It has 3 high summits in PET-MAD, of which r²SCAN+rVV10 refined 1.", "barrier_meV_per_formula_unit": {"r²SCAN+rVV10": 21.0, "r²SCAN": 15.2, "PBEsol": 18.3, "LDA": 24.9}, "PET-MAD": {"deepest_well_on_the_way_under_both_polar_states_meV_per_formula_unit": 19}, "r²SCAN+rVV10": {"barrier_eV_per_cell": 0.67, "barrier_over_the_lowest_uniform_one": 0.73, "rows_of_oxygen_at_the_top": {"under a fifth of the way": 10, "on their way": 6, "over four fifths of the way": 0}}, "top": {"r²SCAN+rVV10": {"a_b_c_A": [5.333, 5.127, 5.116], "angles_deg": [89.8, 93.0, 90.0], "volume_per_cation_site_A3": 34.93, "by_element": {"Y": {"coordination": 6.6, "bond_A": 2.281, "bader_charge_e": 2.25}, "Zr": {"coordination": 6.3, "bond_A": 2.134, "bader_charge_e": 2.69}, "O": {"coordination": 3.3, "bond_A": 2.142, "bader_charge_e": -1.35}}, "mean_anion_shifts_from_fluorite_A": {"tetragonal_along_a": 0.362, "polar_along_c": 0.169, "antipolar_along_c": 0.232}, "mean_stress_in_the_plane_GPa": 1.6}, "gap_eV": {"r²SCAN+rVV10": 4.03, "HSE06": 5.15}}}, "changes": {"from": "ZrO2 with Y on 6.25% of the cation sites and compensating vacancies on 1.56% of the O sites, as a (001) film at 0% biaxial strain", "the barrier to uniform reversal by the tetragonal structure, in meV per formula unit": {"r²SCAN+rVV10": 2.2, "r²SCAN": 1.9, "PBEsol": 3.4, "LDA": 4.7, "HSE06": 3.2, "methods_agree_on_the_sign": "too close to tell"}, "the barrier to uniform reversal with the layers changing roles, in meV per formula unit": {"r²SCAN+rVV10": -5.5, "HSE06": -2.8, "methods_agree_on_the_sign": "too close to tell"}, "the barrier to uniform reversal across the cation planes, in meV per formula unit": {"PBEsol": 1.4, "LDA": -2.9, "HSE06": 5.1, "methods_agree_on_the_sign": "no"}, "the barrier on the lowest free path found, in meV per formula unit": {"r²SCAN+rVV10": -7.0, "r²SCAN": -12.9, "PBEsol": -9.4, "LDA": 1.2, "methods_agree_on_the_sign": "too close to tell", "note": "The two paths lead to different reversed states, by different routes, which the methods can rank differently."}, "the polarisation that reverses by the tetragonal structure, in μC/cm²": {"r²SCAN+rVV10": -3.2, "r²SCAN": -3.6, "PBEsol": -3.0, "LDA": -2.1, "methods_agree_on_the_sign": "yes"}, "the polarisation that reverses across the cation planes, in μC/cm²": {"r²SCAN+rVV10": 1.0, "r²SCAN": 1.4, "PBEsol": 0.8, "LDA": -0.1, "methods_agree_on_the_sign": "too close to tell"}}, "r²SCAN+rVV10_structure_at_the_top_with_the_layers_changing_roles": {"cell_A": [[10.667, 0.0, 0.0], [0.0, 10.254, 0.0], [0.002, -0.033, 10.169]], "fractional_positions": {"Y": "0.0033 0.9978 0.0164; 0.2415 0.5080 0.2711", "Zr": "0.0042 0.9999 0.5100; 0.9959 0.2472 0.2614; 0.9926 0.2479 0.7604; 0.0090 0.5019 0.0099; 0.0035 0.4980 0.5097; 0.9950 0.7424 0.2561; 0.9939 0.7461 0.7587; 0.2432 0.0009 0.2673; 0.2409 0.0017 0.7589; 0.2442 0.2352 0.9986; 0.2555 0.2460 0.5102; 0.2413 0.5067 0.7608; 0.2557 0.7514 0.0159; 0.2574 0.7503 0.5147; 0.5037 0.0089 0.0138; 0.5068 0.0023 0.5165; 0.5092 0.2457 0.2713; 0.4942 0.2523 0.7650; 0.5101 0.5133 0.0034; 0.5012 0.5054 0.5073; 0.4972 0.7515 0.2630; 0.4921 0.7513 0.7615; 0.7444 0.0026 0.2576; 0.7446 0.0005 0.7622; 0.7581 0.2486 0.0076; 0.7582 0.2424 0.5102; 0.7379 0.5039 0.2578; 0.7422 0.5048 0.7547; 0.7611 0.7473 0.0043; 0.7600 0.7458 0.5076", "O": "0.1519 0.1272 0.1399; 0.1001 0.1279 0.3856; 0.1495 0.1325 0.6349; 0.1090 0.1380 0.8836; 0.1008 0.3750 0.1482; 0.1498 0.3791 0.4144; 0.0823 0.3936 0.6629; 0.1644 0.3910 0.9061; 0.1417 0.6321 0.1288; 0.1004 0.6309 0.3888; 0.1500 0.6339 0.6363; 0.0989 0.6278 0.8821; 0.1011 0.8771 0.1637; 0.1659 0.8919 0.4133; 0.0879 0.8881 0.6558; 0.1640 0.8813 0.8991; 0.3979 0.1585 0.1298; 0.3565 0.1256 0.3853; 0.4015 0.1238 0.6377; 0.3515 0.1146 0.8847; 0.4012 0.3766 0.3809; 0.3362 0.3676 0.6502; 0.4072 0.3636 0.9180; 0.3988 0.6203 0.1360; 0.3587 0.6343 0.3928; 0.3991 0.6206 0.6389; 0.3520 0.6229 0.8866; 0.3459 0.8768 0.1506; 0.4127 0.8734 0.4022; 0.3425 0.8675 0.6549; 0.4155 0.8652 0.9077; 0.6486 0.1380 0.1409; 0.6069 0.1242 0.3916; 0.6506 0.1331 0.6412; 0.5987 0.1376 0.8910; 0.5705 0.3954 0.1533; 0.6544 0.3749 0.3955; 0.5827 0.3887 0.6506; 0.6597 0.3904 0.9004; 0.6482 0.6376 0.1357; 0.6010 0.6260 0.3842; 0.6477 0.6317 0.6328; 0.6064 0.6397 0.8838; 0.5869 0.8968 0.1583; 0.6631 0.8791 0.3996; 0.5896 0.8877 0.6560; 0.6609 0.8949 0.9104; 0.8913 0.1288 0.1438; 0.8518 0.1099 0.3926; 0.9004 0.1211 0.6367; 0.8491 0.1206 0.8846; 0.8351 0.3713 0.1507; 0.9067 0.3587 0.4036; 0.8358 0.3648 0.6521; 0.9140 0.3582 0.9077; 0.8967 0.6201 0.1330; 0.8493 0.6120 0.3849; 0.8978 0.6204 0.6344; 0.8512 0.6104 0.8858; 0.8424 0.8656 0.1533; 0.9170 0.8546 0.4071; 0.8381 0.8666 0.6501; 0.9030 0.8537 0.8972"}}, "notes_on_the_results": {"doubts": ["The structure found as the free path's top lies no higher than an end of its path in HSE06 (10.0 meV per formula unit), so it's no top there, and isn't given as a barrier."]}, "run_times": ["tighter r²SCAN+rVV10 relaxations of the phases in our DFT code, 6 runs (95 atoms): 36 to 244 s each on 8 vCPUs (AMD EPYC, Intel Xeon).", "one route's r²SCAN+rVV10 relaxations and elastic bands in our DFT code, with starts and steps from PET-MAD, 3 runs (95 atoms): 781 to 2,715 s each on 8 vCPUs (AMD EPYC, Intel Xeon).", "a search for paths with PET-MAD, and its r²SCAN+rVV10 saddles in our DFT code, 2 runs (95 atoms): 1,074 to 1,607 s each on 16 vCPUs (AMD EPYC, Intel Xeon).", "r²SCAN+rVV10 single points in our DFT code, with a search for lower electronic states and Bader charges (95 atoms): 2,641 s on 8 vCPUs (Intel Xeon).", "the phases, bands and saddle relaxed again in r²SCAN, in our DFT code, with steps from PET-MAD (95 atoms): 1,700 s on 8 vCPUs (AMD EPYC).", "tighter r²SCAN relaxations of the phases in our DFT code (95 atoms): 245 s on 8 vCPUs (AMD EPYC).", "r²SCAN single points in our DFT code, with a search for lower electronic states (95 atoms): 620 s on 8 vCPUs (AMD EPYC).", "the phases, bands and saddle relaxed again in PBEsol, in our DFT code, with steps from PET-MAD (95 atoms): 1,248 s on 8 vCPUs (AMD EPYC).", "tighter PBEsol relaxations of the phases in our DFT code (95 atoms): 292 s on 8 vCPUs (Intel Xeon).", "PBEsol single points in our DFT code, with a search for lower electronic states (95 atoms): 212 s on 8 vCPUs (Intel Xeon).", "the phases, bands and saddle relaxed again in LDA, in our DFT code, with steps from PET-MAD (95 atoms): 4,071 s on 8 vCPUs (Intel Xeon).", "tighter LDA relaxations of the phases in our DFT code (95 atoms): 410 s on 8 vCPUs (Intel Xeon).", "LDA single points in our DFT code, with a search for lower electronic states (95 atoms): 367 s on 8 vCPUs (Intel Xeon).", "HSE06 single points in our DFT code, with a search for lower electronic states (95 atoms): 1,784 s on 16 vCPUs (AMD EPYC).", "r²SCAN+rVV10 single points in our DFT code, with a search for lower electronic states and Berry phases (95 atoms): 2,518 s on 8 vCPUs (Intel Xeon).", "r²SCAN single points in our DFT code, with a search for lower electronic states and Berry phases (95 atoms): 1,851 s on 8 vCPUs (AMD EPYC).", "PBEsol single points in our DFT code, with a search for lower electronic states and Berry phases (95 atoms): 578 s on 8 vCPUs (Intel Xeon).", "LDA single points in our DFT code, with a search for lower electronic states and Berry phases (95 atoms): 452 s on 8 vCPUs (AMD EPYC).", "HSE06 single points in our DFT code, with a search for lower electronic states (95 atoms): 12 s on one H100."]}